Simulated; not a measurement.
{"formula": "TaWSi", "space_group": "Pnma", "property": "optical response and colour of a metal", "method": {"name": "r²SCAN", "program": "dft", "known_error": "In our tests on 21 metals, its reflectance near 633 nm missed the measured one by 4 percentage points in the median, but by 19 to 28 in copper, TiN and AuAl₂, and in an earlier test by 38 in VN."}, "notes": ["The spectrum is that of independent particles, without local fields or spin–orbit coupling. The free electrons' damping isn't calculated, but taken as 0.1 eV. The transitions between bands are smeared by 0.1 eV, and their lifetimes, which would smooth peaks and dips, are left out.", "A reflectance is a flat surface's at normal incidence, and the colour is that of its mirror reflection in daylight. They and ε are means over polarisations. The film is free-standing and has that mean ε, and the sunlight is AM1.5G. The sphere is far smaller than the wavelength, and a value for a range is a mean over photon energy.", "The lowest plasmon is taken as the first energy at which ε₁ rises through zero with an ε₂ under 2, or under 5 if that zero is sharp. The strongest peak of energy loss can lie far higher. Over 8 eV ε₁ often grazes zero, so the plasmon can be many eV wide, and another zero could have counted. Its energy hasn't been tested against measurement."], "caution": "The crystal's structure or ground state is in some doubt; see the notes after the results.", "values": {"unscreened_plasma_energy_of_free_electrons_eV": 4.16, "least_unscreened_plasma_energy_over_polarisations_eV": 3.59, "polarisation_of_plasmon_and_onset": "along a", "lowest_plasmon_eV": 22.28, "interband_onset_eV": null, "reflectance_percent": {"450 nm": 51, "550 nm": 51, "633 nm": 53, "650 nm": 53}, "permittivity_at_633_nm": {"ε1": 2.4, "ε2": 21}, "interband_ε2": {"0.5 eV": 100, "0.75 eV": 59, "1 eV": 39, "1.25 eV": 26, "1.5 eV": 22, "2 eV": 20, "3 eV": 18, "5 eV": 12}, "colour_CIELAB": {"L*": 77, "a*": 1, "b*": 0, "C*": 1}, "sunlight_absorbed_by_an_opaque_piece_percent": 41, "daylight_through_a_10_nm_film_percent": 22, "width_of_hyperbolic_range_eV": 0.0, "absorption_of_a_small_sphere_in_water_um2_per_um3": {"400 to 700 nm": 12, "700 to 1350 nm": 5.3}, "mean_interband_ε2_from_800_to_2500_nm": 44}, "structure": {"cell": {"a": 6.755, "b": 3.398, "c": 8.045}, "sites": [["Ta", "4c", 0.0378, 0.25, 0.162], ["W", "4c", 0.1401, 0.25, 0.5618], ["Si", "4c", 0.2565, 0.25, 0.8572]], "relaxed_in": "r²SCAN", "starting_structure": "a calculated one from the Alexandria database"}, "ground_state": {"method": "r²SCAN", "program": "dft", "energy_above_hull_meV_per_atom": 62, "magnetic_order": "none"}, "notes_on_the_results": {"notes": ["The free electrons' plasma energy is 4.16 eV (5.0 along a, 3.6 along b and 3.8 along c). The plasmon is given for light polarised along a, where the crystal conducts best. That polarisation's ε₁ first rises through zero at 2.02 eV, but with an ε₂ of 17 that is too damped to count as a plasmon. The lowest zero that is sharp, or has little loss, is the plasmon at 22.28 eV.", "For light polarised along a, the ε₂ of the transitions between bands is already over 1 at 0.3 eV, the lowest energy that is looked at, so no onset is given. A clear window, in which it stays under 1 just above the plasmon, is looked for only where the plasmon lies under 5 eV.", "At 633 nm, by axis, ε is −0.85 + 17i along a, 3.0 + 21i along b and 5.1 + 23i along c.", "The absorption of a small sphere of it in water has no strong, clear peak between 0.5 and 5 eV, but rises to 45 μm² per μm³ by 5 eV. The sphere's plasmon needs ε₁ near −3.5 and a small ε₂.", "From 6.53 eV to 7.88 eV, ε₁ is negative for one polarisation and positive for another, and that is the widest of several such stretches. But to count as hyperbolic it has to be larger in size than ε₂ in both, and no such range is 0.05 eV wide. Within that stretch it comes nearest at 7.04 eV, where ε is −1.3 + 8.2i along a, −0.88 + 5.8i along b and 1.2 + 7.9i along c.", "The remaining notes are on the crystal's structure and ground state.", "The crystal lies 62 meV per atom above another structure of this formula, one from our own calculations in space group P-62m."]}, "run_times": {"this_property": ["r²SCAN single point with independent-particle optics (12 atoms, 320 k-points, 160-point k-mesh for the optics, 161 bands, k·p interpolation between the k-points): 96 s on 4 vCPUs (AMD EPYC)."]}}